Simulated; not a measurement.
{"formula": "CaCF", "space_group": "C2/m", "property": "relaxed structure and formation energy", "method": {"name": "r²SCAN", "program": "dft", "known_error": "On oxides and halides in our tests, it missed measured formation enthalpies by 0.07 eV per atom and volumes by 1% on average. Its competing phases and elements may have used any of our builds. Put on one zero, their energies agreed within 0.13 meV per atom in nine of ten, but about one magnetic run in fifty ended in another state."}, "notes": ["A learned potential took the relaxation's first steps, and DFT finished it. No distortion of lower symmetry was looked for, except any that an order of spins or orbitals brings, so the crystal may be unstable against one.", "The hull is built from a list of measured and predicted phases of these elements, in the same method. Most of those were relaxed by a learned potential and then loosely by DFT, which in a few left the potential's cell as it was.", "The formation energy is relative to fcc Ca, graphite and F₂ molecules.", "Our list of phases has no other structure of this formula, so none was compared.", "The gap in r²SCAN is typically 20 to 30% too narrow, by our tests."], "structure": {"cell": {"a": 5.716, "b": 5.266, "c": 5.98, "beta": 104.76}, "sites": [["Ca", "4i", 0.1986, 0, 0.2759], ["C", "4g", 0, 0.3811, 0], ["F", "4h", 0, 0.2447, 0.5]], "relaxed_in": "r²SCAN", "before_relaxation": {"source": "a calculated one from the Alexandria database", "space_group": "C2/m", "cell": {"a": 5.78, "b": 5.296, "c": 6.038, "beta": 104.54}, "sites": [["Ca", "4i", 0.199, 0, 0.274], ["C", "4g", 0, 0.3808, 0], ["F", "4h", 0, 0.245, 0.5]]}}, "values": {"formation_energy_eV_per_atom": -2.167, "energy_above_hull_meV_per_atom": 72, "cohesive_energy_eV_per_atom": 5.69, "band_gap_eV": 3.57, "gap_is_direct": false, "least_direct_gap_eV": 3.85, "density_g_per_cm3": 2.71, "volume_Å3_per_atom": 14.5, "magnetic_order": "none", "dimensions_of_bonding": 3, "is_polar": false, "nearest_neighbours_Å": {"C–C": 1.25, "Ca–F": 2.32}, "neighbours": {"Ca": "4 F (2 at 2.32 and 2 at 2.35 Å) and 4 C (2 at 2.66 and 2 at 2.74 Å)", "C": "1 C at 1.25 Å and 4 Ca (2 at 2.66 and 2 at 2.74 Å)", "F": "4 Ca (2 at 2.32 and 2 at 2.35 Å)"}, "shortest_distances_of_other_pairs_Å": {"Ca–Ca": 3.5}, "lowest_mixture_of_other_formulas": [{"formula": "CaF2", "space_group": "Fm-3m", "share_of_atoms": 0.5, "formation_energy_eV_per_atom": -4.245, "structure_is_from": "the Materials Project"}, {"formula": "Ca2C3", "space_group": "C2/m", "share_of_atoms": 0.417, "formation_energy_eV_per_atom": -0.28, "structure_is_from": "our own calculations"}, {"formula": "C", "share_of_atoms": 0.083}], "energy_above_that_mixture_meV_per_atom": 72}, "notes_on_the_results": {"notes": ["Through its 4 C and 4 F, Ca shares edges with 12 Ca.", "No moments survive from a start with parallel spins.", "The band gap is indirect, from a point near k = (0.45, 0, −0.1) to the zone-boundary point k = (0, 0, 0.5). The least direct gap lies at the zone-boundary point k = (0, 0, 0.5). Here k is in the reciprocal axes of the conventional cell."]}, "run_times": {"relaxation_and_ground_state": ["The learned potential PET-MAD, first guess at the structure, which DFT may not use (6 atoms): 11 s on 4 vCPUs (Intel Xeon).", "r²SCAN single point, 2 runs (6 atoms): 7 s (128 k-points, spin-polarised) and 17 s (484 k-points) on 4 vCPUs (Intel Xeon).", "r²SCAN relaxation (6 atoms, 128 k-points, 6 steps): 9 s on 4 vCPUs (Intel Xeon).", "r²SCAN single point with band energies, 3 runs (6 atoms, 128 k-points): from 6 s (bands at 15 k-points) to 13 s (bands at 169 k-points) on 4 vCPUs (Intel Xeon), summing to 26 s.", "Together these used 4.7 vCPU-minutes."]}}